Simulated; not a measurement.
{"series": "Knocking atoms off Si₀.₅Ge₀.₅(100)-(2×1), with one H on each dimer atom, then modified (added HCl: 1 in the cell, or 0.8 per nm²), along the normal", "what_changes": "the kicked atoms", "about": "These values are gathered from the members' own records, and the series may have further members that aren't given here. A pair of members is compared in the methods that have both. The methods disagree on it if two put it in opposite orders, each by more than any stated margin, and it's otherwise too close to tell if one is within that margin. Signs are counted likewise. A percentage is null where the mean size is within the margin. Agreement between methods doesn't show that they're right.", "quantities": [{"quantity": "the least kick that takes it off, in eV", "methods_and_checks": ["Molecular dynamics in r²SCAN in VASP, on few k-points, with each threshold found to within 3%. Where surfaces are compared, each has one site, chosen for its few bonds to the host, and beside a foreign atom if any is. It needn't be the easiest site. A group's atoms all get the same velocity, and the threshold for a recoil of just one of them could be quite different. A sample was searched again in other functionals. Three thresholds in r²SCAN were checked against electron-beam damage. A threshold's largest part is the energy to free an atom, which was checked by 24 elements' cohesive energies, without zero-point or spin–orbit terms. In r²SCAN those are a mean of 0.36 eV (6%) off, and the differences between elements 0.51 eV (25%), of which 94% have the right sign. The three thresholds meet the marks that were set beforehand, and those differences miss theirs, of 20%. Neither check has a surface of this sort, so it's unchecked."], "members": [{"member": "Cl from atom 81, with 1 bond to Si", "r²SCAN": 4.88}, {"member": "GeH₂ from atom 69, with 2 bonds to Ge and Si", "r²SCAN": 5.28}, {"member": "H from atom 77, with 1 bond to Ge", "r²SCAN": 3.24}, {"member": "SiCl from atom 66, with 3 bonds to Ge and Si", "note": "After a weaker kick it comes back while moving fast sideways, and might then bounce off.", "r²SCAN": 8.53}, {"member": "SiH₂ from atom 70, with 2 bonds to Si", "r²SCAN": 6.04}]}, {"quantity": "the frozen removal energy, in eV", "methods_and_checks": ["In VASP, on few k-points. The energy to take the kicked atoms far away with every atom frozen, theirs and the slab's, as single points on the r²SCAN structure. The slab and the free atoms are each neutral, and each the lowest that a few starting spins led to. The other methods start from r²SCAN's electronic states, and only rVV10 has long-range dispersion. Nothing relaxes, so it's more than a desorption energy. It can't be measured."], "members": [{"member": "Cl from atom 81, with 1 bond to Si", "r²SCAN": 4.15, "r²SCAN+rVV10": 4.25, "PBEsol": 4.42, "RPBE": 3.92, "HSE06": 4.17}, {"member": "GeH₂ from atom 69, with 2 bonds to Ge and Si", "r²SCAN": 4.35, "r²SCAN+rVV10": 4.55, "PBEsol": 4.35, "RPBE": 3.51, "HSE06": 4.34}, {"member": "H from atom 77, with 1 bond to Ge", "r²SCAN": 3.18, "r²SCAN+rVV10": 3.19, "PBEsol": 3.17, "RPBE": 2.97, "HSE06": 3.16}, {"member": "SiCl from atom 66, with 3 bonds to Ge and Si", "r²SCAN": 6.04, "r²SCAN+rVV10": 6.27, "PBEsol": 6.01, "RPBE": 5.18, "HSE06": 6.11}, {"member": "SiH₂ from atom 70, with 2 bonds to Si", "r²SCAN": 5.13, "r²SCAN+rVV10": 5.32, "PBEsol": 5.11, "RPBE": 4.41, "HSE06": 5.09}], "agreement": {"margin": 0.1, "all methods": {"on_each_member's_sign": {"agree": 5, "disagree": 0}, "on_each_pair's_order": {"agree": 9, "disagree": 1}}, "r²SCAN+rVV10 against r²SCAN": {"on_each_member's_sign": {"agree": 5, "disagree": 0}, "on_each_pair's_order": {"agree": 10, "disagree": 0}, "mean_difference": 0.146, "mean_absolute_difference_as_percent_of_the_mean_size": 3.2, "mean_absolute_difference_in_changes_between_members_as_percent_of_their_mean_size": 8.1}, "PBEsol against r²SCAN": {"on_each_member's_sign": {"agree": 5, "disagree": 0}, "on_each_pair's_order": {"agree": 9, "disagree": 0, "too_close_to_tell": 1}, "mean_difference": 0.042, "mean_absolute_difference_as_percent_of_the_mean_size": 1.4, "mean_absolute_difference_in_changes_between_members_as_percent_of_their_mean_size": 9.3}, "RPBE against r²SCAN": {"on_each_member's_sign": {"agree": 5, "disagree": 0}, "on_each_pair's_order": {"agree": 9, "disagree": 1}, "mean_difference": -0.572, "mean_absolute_difference_as_percent_of_the_mean_size": 12.5, "mean_absolute_difference_in_changes_between_members_as_percent_of_their_mean_size": 28.5}, "HSE06 against r²SCAN": {"on_each_member's_sign": {"agree": 5, "disagree": 0}, "on_each_pair's_order": {"agree": 10, "disagree": 0}, "mean_difference": 0.004, "mean_absolute_difference_as_percent_of_the_mean_size": 0.7, "mean_absolute_difference_in_changes_between_members_as_percent_of_their_mean_size": 3.9}}}]}